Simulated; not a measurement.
{"formula": "Ba2NH", "space_group": "R-3m", "property": "lattice thermal conductivity", "of": {"temperature_K": 300}, "method": {"name": "the phonons' Boltzmann equation with three-phonon, four-phonon and isotope scattering, and wave-like tunnelling between branches, on forces from r²SCAN", "program": "The DFT code, phono3py 4.13 and FourPhonon 1.3, with our own scripts for the force constants", "known_error": "In our tests near 300 K, some in PBEsol, crystals that were too anharmonic for this method or had imaginary modes came out at 0.3 to 4 times the measured value."}, "notes": ["Wavevectors q are in the reciprocal axes of the conventional cell.", "The remaining notes are on the crystal's structure and ground state.", "A real form can lie above another if it is made at high pressure or temperature. DFT can also misrank two forms, as r²SCAN puts rutile above anatase, and hcp Co above bcc.", "The gap in r²SCAN is typically 20 to 30% too narrow, by our tests."], "caution": "Some of these results are doubtful; see the notes after them.", "structure": {"cell": {"a": 4.008, "c": 20.714}, "sites": [["Ba", "6c", 0, 0, 0.2609], ["N", "3a", 0, 0, 0], ["H", "3b", 0, 0, 0.5]], "relaxed_in": "r²SCAN", "starting_structure": "a measured one from the Crystallography Open Database"}, "values": {"conductivity_W_per_m_K": null}, "ground_state": {"method": "r²SCAN", "program": "dft", "energy_above_hull_meV_per_atom": 13, "magnetic_order": "none"}, "notes_on_the_results": {"notes": ["The conductivity isn't settled, since at 300 K the calculated widths of its phonons are on average 11.5% of their frequencies, and we trust this perturbation theory only up to 8%. The fitted force constants give no imaginary phonon.", "The solution itself came to 1.84 W/(m K), as a mean over directions. That and the figures below may be far off, and count as no values. In our tests, crystals that were too anharmonic mostly came out at 0.4 to 0.9 times their measured conductivities, but CuI at 4 times. The force constants were fitted to the forces in 108 randomly displaced supercells, with Born charges found by perturbation theory with r²SCAN.", "By direction, the solution came to 2.14 W/(m K) in the plane of a and b, and 1.23 along c.", "The heat capacity is 1.48 MJ/(m³ K). In displacements as large as classical thermal motion's, the cubic forces are 21% of the harmonic ones. The strongest bonds set that figure, which says little of a loosely held atom. Over all the modes, most of which carry little heat, the phonons' widths are on average 11.5% of their frequencies. Four-phonon collisions make 16% of the scattering of those that carry the heat.", "Half of the heat is carried by phonons below 44 cm⁻¹, and nine tenths below 294, in a spectrum that reaches 802. Half is carried by free paths of over 7.3 nm, in modes that hold 2.8% of the heat capacity. Half is carried by phonons that are faster than 1.9 km/s, and half by those that live longer than 4.5 ps. These medians follow whichever modes still carry the heat, so more scattering can raise them.", "By frequency, in steps of 50 cm⁻¹ from zero, the shares of the heat are 57, 22, 4, 2, 3, 3 and 5%, with 5% above 350. By branch, counted from the lowest at each wavevector, the first 6 carry 18, 24, 27, 8, 4 and 1%, and the other 6 together 18%.", "These are the 8 modes with the largest shares of the heat on this mesh of 3,969 wavevectors, each with its number of equivalent wavevectors, its frequency, speed and lifetime, and their joint share: branch 3 at q = (0, 0, 1/3), ×2, 17 cm⁻¹, 3.2 km/s, 170 ps, 5.4%; branch 3 at q = (1/21, 0, 0), ×6, 17 cm⁻¹, 3.8 km/s, 39 ps, 3.7%; branch 3 at q = (0, 1/21, 1/3), ×6, 23 cm⁻¹, 3.0 km/s, 42 ps, 2.5%; branch 1 at q = (1/21, 0, 0), ×6, 9 cm⁻¹, 1.9 km/s, 91 ps, 2.3%; branch 3 at q = (1/21, 0, 1/3), ×6, 25 cm⁻¹, 3.3 km/s, 22 ps, 1.7%; branch 2 at q = (1/21, 0, 0), ×6, 10 cm⁻¹, 2.1 km/s, 57 ps, 1.7%; branch 2 at q = (1/21, 0, 1/3), ×6, 13 cm⁻¹, 1.9 km/s, 60 ps, 1.4%; branch 1 at q = (0, 1/21, 1/3), ×6, 14 cm⁻¹, 2.0 km/s, 51 ps, 1.4%. The modes nearest Γ also stand for the longer waves that the mesh misses, so their shares, and those of the lowest frequencies, depend on the mesh. The four-phonon rates are sampled at random, so the lifetime and share of a mode that is scattered mostly that way can be far off.", "It would be 18% higher without four-phonon scattering, the same with one isotope of each element, and 1% lower by relaxation times, which treat every collision as resisting the flow. Tunnelling between modes gives 15% of it, or 0.27 W/(m K), which is left out of the shares of the heat above. Our own correction for the longest sound waves, which phono3py's mesh samples poorly, gives 8% of the conductivity. In grains of 100 nm, whose walls scatter every phonon, it is 1.49 W/(m K), or 81% as much. That includes 0.28 W/(m K) of tunnelling, which was calculated again with the walls' scattering added to the modes' widths. Of the heat in those grains, tunnelling aside, half is carried below 56 cm⁻¹ and nine tenths below 315, and the lowest three branches carry 61%. With tunnelling, the conductivity within such a grain is 1.84 W/(m K) along a, 1.84 along b and 0.78 along c. Tunnelling isn't calculated again for the mean values without four-phonon scattering and with one isotope of each element, but is held at 0.27 W/(m K).", "By the fitted force constants, the lowest optical mode at Γ is 61 cm⁻¹, moving the atoms mostly perpendicular to c, with 100% of its kinetic energy on Ba; and the lowest mode of the waves that double the cell, at q = (0, 0, 3/2), is 22 cm⁻¹, moving the atoms mostly perpendicular to c, with 99% of its kinetic energy on Ba. Under 40 cm⁻¹ the fit can be off by tens of cm⁻¹, and can hide a weak instability. A mode can be low because its atoms are heavy, so these shares needn't show which atom is held most loosely.", "At 300 K its phonons are strongly damped. Heat then also shifts their frequencies, which is left out, and can change the value by a third or more. Hydrogen's zero-point motion is large, and its effect on the force constants is left out. In our test, r²SCAN gave LiH 1.5 times its measured conductivity, and NaH 3 times a pressed pellet's.", "A separate calculation of its harmonic spectrum, by frozen waves, found no imaginary mode at its own wavevectors.", "The remaining notes are on the crystal's structure and ground state.", "The crystal lies 13 meV per atom above another structure of this formula, one from OQMD in space group P-3m1."]}, "run_times": {"this_property": ["Drawing of randomly displaced supercells: 1 s on 4 vCPUs (AMD EPYC).", "r²SCAN single point, 16 runs: from 7 s (32 atoms, 12 k-points) to 18 s (32 atoms, 24 k-points) on 16 vCPUs, summing to 2.7 min.", "r²SCAN single point, 96 runs: from 7 s (16 atoms, 2×2×2 k-mesh) to 25 s (24 atoms, 18 k-points) on 4 vCPUs (AMD EPYC), summing to 27 min.", "r²SCAN DFPT permittivity and Born charges with their ground state (4 atoms, 196 k-points, further k-points of its own for the field's response): 17 s on 4 vCPUs (AMD EPYC).", "phono3py and FourPhonon, phonon Boltzmann transport with three-phonon scattering and randomly sampled four-phonon processes, after a fit of force constants to given forces (4 atoms, 3,969 three-phonon q-points): 4.3 min on 16 vCPUs (AMD EPYC).", "Together these used 3.7 vCPU-hours."]}}